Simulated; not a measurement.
{"material": "amorphous SiO₂/largely crystalline HfO₂ with an oxide layer of 50% Al and 50% B", "family": "dipole layers between amorphous silica and largely crystalline hafnia", "design": {"dopant": "Al", "codopant": "B", "share": 50}, "added_cations_1e14_per_cm2": {"Al": 3.63, "B": 3.63}, "method": "Learned potentials made this structure. NEP89 quenched the two films, and PET-MAD relaxed them, and then, with every mass set to 25 u, melted the middle of the stack at 5000 K, held it at 3200 K for 4.5 ps, cooled it to 1400 K in 9 ps and then to 100 K, and relaxed it. r²SCAN at 500 eV (PAW, Γ point, dipole correction) then relaxed it for up to 12 steps, towards 0.12 eV/Å. Atoms tagged 0 stayed where the potentials put them, and those tagged 2 moved as one body. The undoped stacks' and crystalline oxides' values were calculated beforehand in the DFT code, with the same PAW files. A threshold shift is the vacuum step of a blank, which is the same stack with a layer of HfO₂, less this stack's.", "check_against_measurements": "This method missed its check: for six elements, differences between mean shifts were 0.32 V off, where 0.25 was allowed and predicting no change gives 0.44. That supports a large change's direction, and not its size. The other quantities are unchecked. Measured with Al alone, in other stacks: +40 mV for each 10¹⁴/cm² (Suarez-Segovia et al., IEEE Electron Device Letters), and +0.12 V for 0.56 nm of its oxide (Zheng et al., IEEE Transactions on Electron Devices, 2022). No measured shift was compared for B.", "limits": "There is no silicon channel, gate metal or fixed charge, and the layer was put at the interface by hand. The potentials have no explicit long-range electrostatics. PET-MAD's energies favour large dipoles more than r²SCAN's do, so it probably exaggerates differences between layers. The slab's free faces can set its gap. The melt's height is fixed by an assumed volume for each oxide, which the added thickness mostly repeats.", "note": "This is one small glass. Its step scatters from glass to glass by 0.6 to 1.2 V, depending on the layer, so only the mean of many is a prediction. A state's shares are as the DFT code divides it among the atoms, and another division would give other shares.", "zero_of_the_shifts": "The blank only adds HfO₂ to HfO₂, which should shift nothing, yet its vacuum step lies 0.26 ± 0.05 V from that of the stack with no layer, for an unknown cause. So the zero of these shifts is unsure by about that much, and those from the blank were mostly more negative than the measured ones.", "threshold_shift_of_all_cells_V": {"mean": 0.003, "standard_error": 0.094, "cells": 128, "mean_from_the_stack_with_no_layer": 0.268}, "r2SCAN": {"vacuum_step_hafnia_less_silica_eV": -2.47, "slab_gap_eV": 3.608, "highest_filled_state_shares": {"O": 0.95, "Si": 0.02, "Hf": 0.0, "Al": 0.02, "B": 0.02}, "lowest_empty_state_shares": {"O": 0.4, "Si": 0.0, "Hf": 0.6, "Al": 0.0, "B": 0.0}, "threshold_shift_V": 1.009, "largest_force_left_eV_per_angstrom": 0.101, "dopants": {"Al": {"effective_coordination_number": 3.69, "oxygen_bond_angstrom": 1.751, "share_of_its_oxygens_on_Si": 0.29, "share_of_its_oxygens_on_Hf": 0.5}, "B": {"effective_coordination_number": 2.71, "oxygen_bond_angstrom": 1.346, "share_of_its_oxygens_on_Si": 0.5, "share_of_its_oxygens_on_Hf": 0.1}}, "Si_O_Si_bridges": 43, "oxygens_on_one_Si": 10, "O_O_bonds": 0}, "structure_from_the_learned_potentials": {"cell_angstrom": [10.5, 10.5, 29.0], "elements": "O Si O O O O O O O O O O O Si Si Si O O Si Si O O O O Si Si O Si Si O Si O Si O O O O Si O Si Si O O O Si O O O O O Si O O O O O O O Si O Si O Si O O Si Si Si Si O O O Hf O O Hf Hf O O O O O O O O O O O O Hf O O O Hf O Hf O O O O O O Hf O Hf O O Hf Hf Hf O O Hf O O O Hf Hf O O O O Hf O Hf Hf O Hf O Hf O Hf O O Hf Hf O O O Hf O O O Hf Al O O O O Al O O O B B Al B Al O O O B O O", "tags": "01100111000100001100110111110001100100111000001010010110000111100011001111121122222111212221111211212221112211212222112211212122112221122211121211111111111111111111", "positions_angstrom": [[9.02, 7.674, 6.328], [8.35, 7.246, 12.47], [2.695, 7.541, 11.106], [6.569, 7.898, 8.938], [5.704, 0.952, 7.979], [1.183, 9.321, 12.749], [7.11, 6.186, 12.756], [2.868, 1.847, 9.547], [7.184, 9.766, 6.39], [5.627, 4.313, 5.762], [6.888, 3.154, 7.646], [1.188, 3.156, 10.772], [9.786, 10.264, 6.287], [10.114, 6.482, 6.666], [3.222, 9.884, 6.608], [6.782, 3.162, 6.018], [9.726, 6.748, 13.242], [1.774, 5.837, 14.156], [4.653, 4.762, 7.027], [9.652, 3.538, 6.302], [5.604, 5.988, 10.645], [5.608, 6.319, 17.644], [3.261, 10.345, 8.16], [5.876, 2.631, 10.007], [5.776, 5.429, 12.179], [2.201, 6.31, 10.102], [0.93, 5.791, 10.99], [0.173, 6.254, 14.53], [9.175, 4.836, 8.924], [6.327, 1.685, 5.528], [5.993, 0.391, 6.456], [7.468, 9.898, 10.769], [2.361, 9.036, 11.677], [0.166, 2.249, 6.161], [3.303, 5.57, 6.603], [0.133, 3.933, 12.93], [5.41, 5.811, 7.993], [2.508, 6.942, 7.02], [3.751, 9.71, 12.22], [5.267, 2.677, 11.485], [7.851, 8.68, 9.738], [2.224, 7.022, 8.612], [3.272, 8.268, 6.528], [9.987, 6.098, 8.258], [8.67, 9.215, 6.818], [1.891, 0.118, 5.987], [8.502, 7.556, 10.823], [4.352, 3.371, 7.864], [7.34, 0.723, 13.259], [10.084, 5.055, 5.856], [0.534, 0.724, 6.69], [9.464, 4.328, 10.435], [1.067, 7.062, 6.308], [1.859, 9.937, 10.422], [6.12, 3.818, 12.258], [8.748, 9.251, 8.44], [8.274, 3.358, 5.446], [9.363, 3.619, 7.886], [5.638, 2.512, 8.453], [3.761, 3.257, 11.488], [8.027, 10.107, 12.337], [4.338, 5.576, 13.025], [0.267, 4.335, 11.384], [4.597, 10.316, 5.888], [0.81, 0.624, 8.32], [6.348, 6.304, 9.193], [2.693, 3.293, 10.277], [3.244, 5.097, 14.186], [2.168, 0.381, 9.209], [7.698, 5.417, 9.188], [7.853, 8.657, 13.094], [2.906, 4.845, 9.729], [0.353, 7.585, 17.688], [0.662, 1.104, 13.363], [7.246, 8.94, 19.926], [1.993, 0.829, 23.121], [1.932, 10.275, 19.36], [0.218, 3.711, 19.829], [3.742, 7.227, 23.553], [3.742, 10.034, 23.493], [7.24, 10.036, 23.501], [7.243, 1.978, 23.552], [3.742, 4.785, 23.498], [7.456, 0.882, 19.053], [7.196, 3.674, 19.739], [3.782, 3.706, 19.952], [8.982, 4.832, 21.545], [0.285, 9.008, 19.917], [8.991, 7.553, 21.737], [8.991, 0.831, 23.123], [5.49, 10.08, 21.54], [7.359, 1.512, 16.052], [1.923, 8.916, 17.872], [5.528, 10.323, 19.384], [5.462, 10.099, 15.059], [1.992, 6.079, 23.125], [9.886, 5.028, 15.239], [3.967, 8.322, 16.017], [8.981, 10.08, 21.539], [5.61, 8.836, 18.025], [7.24, 4.787, 23.506], [5.491, 4.831, 21.544], [5.493, 0.83, 23.125], [8.652, 6.11, 17.596], [5.496, 5.057, 19.486], [3.697, 8.936, 19.758], [3.742, 1.975, 23.551], [0.243, 3.416, 22.025], [0.522, 2.49, 17.655], [1.947, 5.148, 19.382], [1.99, 4.827, 21.543], [9.062, 3.509, 17.707], [3.744, 8.665, 22.022], [1.993, 2.301, 21.734], [5.492, 7.552, 21.74], [1.989, 10.076, 21.538], [3.701, 7.708, 18.069], [9.0, 4.887, 19.405], [0.24, 10.035, 23.491], [0.243, 7.227, 23.551], [3.72, 0.92, 19.832], [10.465, 0.9, 18.897], [0.243, 8.664, 22.021], [2.103, 3.727, 17.959], [7.242, 3.421, 22.028], [9.039, 10.114, 19.436], [7.244, 7.229, 23.554], [3.743, 3.416, 22.025], [4.055, 5.246, 15.562], [7.004, 2.398, 17.685], [0.244, 1.976, 23.55], [8.991, 6.082, 23.128], [5.494, 2.303, 21.739], [7.23, 6.226, 19.753], [7.252, 7.591, 18.316], [5.493, 6.08, 23.129], [8.992, 2.304, 21.737], [0.241, 4.786, 23.496], [5.283, 1.227, 17.875], [3.687, 2.352, 18.428], [5.221, 3.751, 17.818], [1.992, 7.55, 21.736], [5.045, 2.387, 14.646], [7.242, 8.67, 22.025], [0.77, 2.686, 14.018], [3.809, 6.223, 19.559], [5.105, 1.142, 11.99], [9.617, 10.326, 12.141], [0.243, 7.375, 15.735], [6.384, 1.12, 14.663], [2.839, 3.402, 14.119], [3.346, 1.151, 13.565], [2.099, 6.439, 17.764], [3.802, 2.325, 14.135], [4.05, 0.489, 12.59], [5.461, 4.946, 16.472], [4.709, 9.223, 15.545], [8.681, 4.775, 16.4], [7.038, 4.309, 16.149], [0.126, 6.207, 19.286], [2.167, 1.184, 17.821], [0.325, 10.453, 12.777], [8.982, 8.706, 17.954], [0.499, 2.517, 15.745]]}, "structure_after_r2SCAN": {"cell_angstrom": [10.5, 10.5, 29.0], "elements": "O Si O O O O O O O O O O O Si Si Si O O Si Si O O O O Si Si O Si Si O Si O Si O O O O Si O Si Si O O O Si O O O O O Si O O O O O O O Si O Si O Si O O Si Si Si Si O O O Hf O O Hf Hf O O O O O O O O O O O O Hf O O O Hf O Hf O O O O O O Hf O Hf O O Hf Hf Hf O O Hf O O O Hf Hf O O O O Hf O Hf Hf O Hf O Hf O Hf O O Hf Hf O O O Hf O O O Hf Al O O O O Al O O O B B Al B Al O O O B O O", "tags": "01100111000100001100110111110001100100111000001010010110000111100011001111121122222111212221111211212221112211212222112211212122112221122211121211111111111111111111", "positions_angstrom": [[9.02, 7.674, 6.328], [8.348, 7.335, 12.391], [2.789, 7.534, 11.101], [6.569, 7.898, 8.938], [5.704, 0.952, 7.979], [1.287, 9.311, 12.741], [7.136, 6.26, 12.738], [2.882, 1.835, 9.573], [7.184, 9.766, 6.39], [5.627, 4.313, 5.762], [6.888, 3.154, 7.646], [1.259, 3.202, 10.799], [9.786, 10.264, 6.287], [10.114, 6.482, 6.666], [3.222, 9.884, 6.608], [6.782, 3.162, 6.018], [9.759, 6.858, 13.071], [1.846, 6.014, 13.884], [4.653, 4.762, 7.027], [9.652, 3.538, 6.302], [5.615, 6.005, 10.625], [5.688, 6.685, 17.224], [3.261, 10.345, 8.16], [5.946, 2.64, 9.99], [5.849, 5.453, 12.131], [2.258, 6.324, 10.089], [0.951, 5.83, 10.925], [0.292, 6.479, 14.305], [9.175, 4.836, 8.924], [6.327, 1.685, 5.528], [5.993, 0.391, 6.456], [7.491, 9.946, 10.701], [2.447, 9.034, 11.648], [0.166, 2.249, 6.161], [3.303, 5.57, 6.603], [0.12, 4.011, 12.87], [5.41, 5.811, 7.993], [2.508, 6.942, 7.02], [3.827, 9.76, 12.163], [5.362, 2.706, 11.464], [7.836, 8.702, 9.697], [2.224, 7.022, 8.612], [3.272, 8.268, 6.528], [9.987, 6.098, 8.258], [8.67, 9.215, 6.818], [1.891, 0.118, 5.987], [8.488, 7.589, 10.764], [4.352, 3.371, 7.864], [7.536, 0.886, 13.074], [10.084, 5.055, 5.856], [0.534, 0.724, 6.69], [9.487, 4.316, 10.414], [1.067, 7.062, 6.308], [1.885, 9.909, 10.407], [6.228, 3.854, 12.215], [8.748, 9.251, 8.44], [8.274, 3.358, 5.446], [9.363, 3.619, 7.886], [5.638, 2.512, 8.453], [3.849, 3.256, 11.461], [8.115, 10.165, 12.225], [4.396, 5.598, 12.908], [0.295, 4.384, 11.33], [4.597, 10.316, 5.888], [0.81, 0.624, 8.32], [6.348, 6.304, 9.193], [2.754, 3.302, 10.27], [3.247, 5.193, 14.013], [2.168, 0.381, 9.209], [7.698, 5.417, 9.188], [7.848, 8.744, 13.031], [2.967, 4.859, 9.743], [0.432, 8.004, 17.322], [0.721, 1.129, 13.172], [7.291, 9.333, 19.497], [2.044, 1.251, 22.694], [1.997, 10.67, 18.944], [0.27, 4.116, 19.418], [3.793, 7.65, 23.126], [3.792, 10.457, 23.066], [7.291, 10.459, 23.074], [7.294, 2.4, 23.124], [3.793, 5.207, 23.071], [7.51, 1.268, 18.68], [7.246, 4.084, 19.369], [3.823, 4.117, 19.529], [9.033, 5.254, 21.118], [0.345, 9.375, 19.478], [9.042, 7.975, 21.31], [9.042, 1.253, 22.696], [5.542, 10.502, 21.112], [7.468, 1.814, 15.736], [2.015, 9.322, 17.443], [5.573, 10.706, 18.958], [5.579, 10.336, 14.749], [2.043, 6.502, 22.698], [10.115, 5.277, 15.135], [4.04, 8.529, 15.572], [9.032, 10.502, 21.112], [5.649, 9.223, 17.59], [7.291, 5.21, 23.08], [5.542, 5.254, 21.117], [5.544, 1.252, 22.698], [8.628, 6.448, 17.203], [5.562, 5.461, 19.076], [3.761, 9.339, 19.344], [3.793, 2.398, 23.124], [0.294, 3.838, 21.598], [0.544, 2.866, 17.362], [2.005, 5.533, 18.954], [2.041, 5.249, 21.116], [9.062, 3.857, 17.374], [3.795, 9.087, 21.595], [2.044, 2.723, 21.306], [5.543, 7.975, 21.313], [2.04, 10.498, 21.111], [3.757, 8.082, 17.66], [9.032, 5.295, 18.998], [0.291, 10.457, 23.064], [0.294, 7.65, 23.124], [3.779, 1.327, 19.433], [10.532, 1.282, 18.58], [0.294, 9.087, 21.594], [2.143, 4.114, 17.547], [7.293, 3.843, 21.601], [9.082, 10.486, 19.015], [7.294, 7.651, 23.126], [3.794, 3.838, 21.598], [4.0, 5.408, 15.403], [7.07, 2.761, 17.311], [0.295, 2.398, 23.123], [9.042, 6.504, 22.701], [5.545, 2.725, 21.312], [7.274, 6.65, 19.365], [7.302, 7.972, 17.886], [5.544, 6.503, 22.702], [9.043, 2.726, 21.31], [0.292, 5.208, 23.069], [5.333, 1.599, 17.477], [3.744, 2.741, 18.022], [5.333, 4.114, 17.463], [2.043, 7.972, 21.308], [5.074, 2.567, 14.44], [7.293, 9.092, 21.598], [0.801, 2.712, 13.811], [3.879, 6.628, 19.143], [5.218, 1.176, 12.009], [9.718, 10.219, 12.03], [0.353, 7.708, 15.391], [6.486, 1.361, 14.376], [2.829, 3.496, 13.979], [3.371, 1.237, 13.464], [2.152, 6.836, 17.381], [3.818, 2.44, 13.978], [4.114, 0.538, 12.541], [5.538, 5.282, 16.104], [4.81, 9.439, 15.164], [8.716, 5.09, 16.045], [7.09, 4.642, 15.706], [0.164, 6.596, 18.86], [2.214, 1.579, 17.456], [0.41, 10.428, 12.676], [9.035, 9.078, 17.536], [0.437, 2.631, 15.496]]}, "run_times": ["melt and quench of 2 cells with the learned potential PET-MAD, 64 runs (164 atoms): 2,103 to 6,297 s each on 4 vCPUs (AMD EPYC, Intel Xeon).", "r²SCAN relaxation, 128 runs (164 atoms): 118 to 925 s each on 16 vCPUs (AMD EPYC, Intel Xeon).", "HSE06 single point, 4 runs (164 atoms): 369 to 558 s each on 16 vCPUs (AMD EPYC)."]}